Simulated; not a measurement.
{"formula": "Ba3SrTi4O12", "space_group": "I4mm", "property": "core-level binding energy in X-ray photoemission", "of": {"line": "Ti 2p3/2"}, "method": {"name": "HSE06 without the valence electrons' spin–orbit coupling, with a core electron taken out of one atom in a supercell of 80 atoms, and the valence electrons relaxed (ΔSCF)", "program": "dft", "known_error": "In our tests without moments, this calculation in HSE06 missed 25 measured lines of B to Ti by 0.45 eV on average, mostly on the low side."}, "notes": ["The hole leaves the supercell charged. The DFT code adds 0.38 eV for its periodic images, with the electrons' permittivity of 5.1 to 5.7 that it gives in r²SCAN.", "Counted from the valence band's top, an energy tells as much of that top as of the atom's charge, and a spectrum that is counted from the Fermi level would lie higher.", "The energies are the calculation's own, with no measured line to set their scale. In the supercell, the DFT code's search for a lower state of the electrons was off. Satellites, vibrations and surfaces are left out.", "The remaining notes are on the crystal's structure and ground state.", "The gap in r²SCAN is typically 20 to 30% too narrow, by our tests."], "values": {"binding_energy_from_the_valence_band_top_eV": 455.54, "counted_from": "the valence band's top"}, "structure": {"cell": {"a": 7.912, "c": 8.123}, "sites": [["Ba", "2a", 0, 0, 0], ["Ba", "4b", 0, 0.5, 0.0006], ["Sr", "2a", 0, 0, 0.5089], ["Ti", "8c", 0.2492, 0.2492, 0.2591], ["O", "8c", 0.2466, 0.2466, 0.4848], ["O", "8d", 0.2476, 0, 0.7399], ["O", "8d", 0.2492, 0, 0.2408]], "relaxed_in": "r²SCAN", "starting_structure": "an ordered model of a disordered alloy, made by putting other elements into a structure from the Materials Project or the Crystallography Open Database and relaxing it with the learned potential PET-OMat"}, "ground_state": {"method": "r²SCAN", "program": "dft", "energy_above_hull_meV_per_atom": 6, "magnetic_order": "none"}, "notes_on_the_results": {"notes": ["The same calculation in plain r²SCAN gives 458.29 eV. Part of that difference is the core's own, and alike in all of the element's crystals."]}, "run_times": {"this_property": ["HSE06 single point (20 atoms, 36 k-points): 35 s on 16 vCPUs (AMD EPYC).", "r²SCAN DFPT permittivity and Born charges with their ground state (20 atoms, 72 k-points, further k-points of its own for the field's response): 20 s on 16 vCPUs (AMD EPYC).", "pydefect, image-charge correction: 2 s on 4 vCPUs (AMD EPYC).", "HSE06 ΔSCF core-level binding energy from a ground state and a spin-polarised core-hole run (80 atoms, 9 k-points): 31 min on 32 vCPUs (AMD EPYC).", "r²SCAN single point (20 atoms, 36 k-points): 12 s on 4 vCPUs (AMD EPYC).", "r²SCAN ΔSCF core-level binding energy from a ground state and a spin-polarised core-hole run (80 atoms, 9 k-points): 2.2 min on 16 vCPUs (AMD EPYC).", "Together these used 17 vCPU-hours."]}}